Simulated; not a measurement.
{"material": "amorphous SiO₂/largely crystalline HfO₂ with an oxide layer of 50% Ge and 50% Rb, at 3.6×10¹⁴ cations/cm²", "family": "thinner and thicker dipole layers between amorphous silica and largely crystalline hafnia", "design": {"dopant": "Rb", "codopant": "Ge", "share": 50, "cations": 4}, "added_cations_1e14_per_cm2": {"Ge": 1.81, "Rb": 1.81}, "method": "Learned potentials made this structure. NEP89 quenched the two films, and PET-MAD relaxed them, and then, with every mass set to 25 u, melted the middle of the stack at 5000 K, held it at 3200 K for 4.5 ps, cooled it to 1400 K in 9 ps and then to 100 K, and relaxed it. r²SCAN at 500 eV (PAW, Γ point, dipole correction) then relaxed it for up to 12 steps, towards 0.12 eV/Å. Atoms tagged 0 stayed where the potentials put them, and those tagged 2 moved as one body. The undoped stacks' and crystalline oxides' values were calculated beforehand in the DFT code, with the same PAW files. A threshold shift is the vacuum step of a blank, which is the same stack with a layer of HfO₂, less this stack's. The blank's layer has as many cations as this one. What HSE06 adds to the blank is taken from a blank with eight. No cell was tested for whether bonds still join the silica to the hafnia.", "check_against_measurements": "At this dose the method failed its check. With La, Al and Y, mean shifts from the blank were 0.165 V off, where predicting no shift gives 0.166, though the three came out in the measured order. From the stack with no layer, which wasn't the check's zero, they were 0.05 V off. The measured values were interpolated or scaled from other doses, and the other elements and quantities are unchecked at this one. No measured shift was compared for Ge. No measured shift was compared for Rb.", "limits": "There is no silicon channel, gate metal or fixed charge, and the layer was put at the interface by hand. The potentials have no explicit long-range electrostatics. PET-MAD's energies favour large dipoles more than r²SCAN's do, so it probably exaggerates differences between layers. The slab's free faces can set its gap. The melt's height is fixed by an assumed volume for each oxide, which the added thickness mostly repeats.", "note": "This is one small glass. Its step scatters from glass to glass by 0.6 to 1.2 V, depending on the layer, so only the mean of many is a prediction. A state's shares are as the DFT code divides it among the atoms, and another division would give other shares.", "zero_of_the_shifts": "The blank only adds HfO₂ to HfO₂, which should shift nothing, yet its vacuum step lies 0.21 ± 0.05 V from that of the stack with no layer, for an unknown cause. So the zero of these shifts is unsure by about that much, and those from the blank were mostly more negative than the measured ones.", "threshold_shift_of_all_cells_V": {"mean": -0.811, "standard_error": 0.086, "cells": 125, "mean_from_the_stack_with_no_layer": -0.596}, "r2SCAN": {"vacuum_step_hafnia_less_silica_eV": -1.47, "slab_gap_eV": 4.453, "highest_filled_state_shares": {"Si": 0.03, "O": 0.96, "Hf": 0.01, "Ge": 0.0, "Rb": 0.0}, "lowest_empty_state_shares": {"Si": 0.01, "O": 0.49, "Hf": 0.42, "Ge": 0.05, "Rb": 0.03}, "threshold_shift_V": 0.459, "largest_force_left_eV_per_angstrom": 0.122, "dopants": {"Ge": {"effective_coordination_number": 3.97, "oxygen_bond_angstrom": 1.749, "share_of_its_oxygens_on_Si": 0.38, "share_of_its_oxygens_on_Hf": 0.75}, "Rb": {"effective_coordination_number": 5.55, "oxygen_bond_angstrom": 2.986, "share_of_its_oxygens_on_Si": 0.6, "share_of_its_oxygens_on_Hf": 0.53}}, "Si_O_Si_bridges": 45, "oxygens_on_one_Si": 7, "O_O_bonds": 0}, "structure_from_the_learned_potentials": {"cell_angstrom": [10.5, 10.5, 28.0], "elements": "Si O Si Si Si O O O O Si O O Si O O O O O Si O O Si O O Si Si O Si O Si O O O O Si O O Si O Si O O O Si Si O Si Si Si O Si O O O Si O O O O O O O O Si O O O O O Si O O Hf O Hf O O O O O O Hf O O O Hf Hf O Hf O O Hf Hf Hf O O Hf O Hf O O Hf Hf Hf O Hf O O O Hf O O Hf Hf Hf O O O O O O Hf O O Hf O O O O O O O O O O Hf O O Hf Hf O O O O O O O Ge O O Rb Rb Ge", "tags": "000010011100010000011100110110011101101110000110110000111001101111001000221212122212212122222111211121122122221122122121122111222221111112111111111111111", "positions_angstrom": [[8.664, 9.329, 6.349], [10.185, 8.838, 6.288], [7.684, 6.596, 6.202], [7.259, 2.282, 8.628], [8.923, 8.518, 11.311], [2.057, 10.131, 6.27], [5.978, 1.662, 7.835], [2.737, 5.588, 11.487], [4.603, 7.472, 12.079], [2.825, 2.404, 9.169], [9.453, 3.037, 5.356], [3.985, 9.291, 7.746], [4.941, 5.082, 6.376], [10.201, 0.274, 9.482], [10.035, 4.465, 7.605], [1.264, 8.725, 8.334], [8.048, 9.364, 7.869], [1.68, 3.224, 8.402], [7.469, 8.053, 8.669], [3.81, 0.376, 12.158], [3.588, 7.267, 9.579], [2.365, 0.733, 11.58], [6.226, 5.941, 5.859], [8.746, 0.332, 5.739], [5.284, 4.389, 9.302], [4.007, 6.469, 10.939], [8.416, 2.32, 7.513], [9.128, 0.866, 10.563], [4.192, 3.211, 9.385], [5.539, 1.998, 6.289], [4.389, 0.881, 6.018], [0.213, 6.216, 12.146], [10.362, 8.382, 10.553], [7.793, 1.414, 9.864], [3.386, 0.126, 7.06], [2.324, 2.066, 10.658], [0.574, 4.875, 10.058], [2.026, 5.938, 6.223], [8.683, 10.135, 11.526], [4.218, 9.194, 12.151], [6.768, 3.724, 9.203], [6.88, 1.986, 5.366], [7.811, 8.13, 5.601], [4.512, 8.522, 9.047], [0.859, 4.606, 8.519], [9.683, 2.041, 11.552], [0.269, 2.381, 12.718], [1.22, 8.806, 6.713], [1.184, 5.123, 11.533], [5.166, 5.361, 10.589], [9.922, 4.499, 5.976], [8.8, 5.603, 5.58], [1.813, 5.718, 7.824], [5.887, 7.891, 8.528], [1.986, 8.317, 14.104], [1.022, 3.784, 12.465], [8.761, 7.872, 12.77], [4.932, 5.23, 7.979], [3.539, 5.602, 5.757], [1.892, 10.031, 10.586], [1.302, 1.132, 12.778], [0.9, 5.006, 5.459], [4.688, 9.358, 10.471], [0.7, 9.461, 9.682], [7.841, 7.999, 10.227], [0.444, 8.784, 14.31], [4.967, 3.49, 6.065], [1.839, 7.519, 5.97], [2.674, 8.804, 12.758], [8.409, 1.913, 5.942], [7.998, 6.759, 7.817], [3.024, 1.074, 8.303], [6.232, 5.19, 21.119], [7.344, 3.44, 20.828], [10.204, 6.911, 13.852], [10.065, 10.437, 20.631], [3.453, 1.466, 18.388], [7.674, 1.691, 22.642], [5.734, 3.889, 16.864], [4.865, 1.687, 22.594], [10.064, 3.433, 20.626], [3.568, 10.437, 22.217], [5.978, 5.226, 19.014], [2.096, 10.436, 20.825], [7.345, 10.442, 20.829], [4.557, 6.938, 18.504], [0.98, 1.687, 21.107], [0.697, 5.123, 18.97], [0.982, 8.687, 21.11], [2.424, 8.688, 22.64], [2.423, 1.69, 22.633], [8.82, 3.437, 22.215], [0.982, 5.186, 21.108], [9.719, 3.253, 18.542], [0.822, 1.88, 18.824], [1.783, 6.716, 14.28], [6.233, 8.691, 21.117], [3.037, 3.532, 16.964], [9.766, 6.854, 18.542], [9.585, 5.257, 14.744], [4.816, 10.44, 20.634], [7.298, 8.563, 17.352], [4.637, 3.406, 18.416], [8.819, 10.439, 22.217], [7.676, 5.188, 22.644], [4.841, 0.017, 18.541], [10.118, 1.688, 22.587], [4.866, 5.189, 22.593], [2.094, 6.937, 20.826], [6.23, 1.69, 21.118], [8.389, 6.905, 16.942], [5.462, 9.911, 16.549], [3.568, 6.936, 22.218], [3.566, 3.437, 22.217], [2.027, 1.712, 17.051], [10.063, 6.936, 20.626], [4.866, 8.687, 22.59], [3.13, 6.798, 17.028], [2.423, 5.187, 22.639], [0.944, 10.399, 17.058], [8.665, 5.074, 18.753], [8.822, 6.938, 22.218], [7.676, 8.694, 22.644], [3.322, 0.957, 15.629], [7.159, 5.189, 17.358], [5.882, 1.7, 18.964], [4.815, 6.938, 20.634], [10.118, 5.185, 22.583], [4.815, 3.437, 20.635], [2.095, 3.439, 20.822], [10.118, 8.682, 22.586], [2.917, 8.872, 15.385], [0.685, 8.61, 18.954], [0.635, 6.856, 17.029], [8.477, 3.6, 16.622], [1.857, 8.517, 17.283], [5.906, 6.89, 16.996], [7.344, 6.941, 20.834], [9.752, 10.378, 18.4], [1.998, 5.193, 17.461], [5.086, 9.469, 13.72], [8.656, 8.599, 18.868], [0.537, 3.448, 16.665], [3.46, 8.873, 18.439], [8.507, 10.016, 16.81], [9.982, 2.461, 14.189], [5.987, 8.731, 18.952], [9.743, 3.704, 15.424], [3.469, 5.158, 18.853], [8.767, 1.586, 18.656], [8.104, 0.052, 14.162], [4.435, 5.745, 14.483], [4.289, 10.07, 15.182]]}, "structure_after_r2SCAN": {"cell_angstrom": [10.5, 10.5, 28.0], "elements": "Si O Si Si Si O O O O Si O O Si O O O O O Si O O Si O O Si Si O Si O Si O O O O Si O O Si O Si O O O Si Si O Si Si Si O Si O O O Si O O O O O O O O Si O O O O O Si O O Hf O Hf O O O O O O Hf O O O Hf Hf O Hf O O Hf Hf Hf O O Hf O Hf O O Hf Hf Hf O Hf O O O Hf O O Hf Hf Hf O O O O O O Hf O O Hf O O O O O O O O O O Hf O O Hf Hf O O O O O O O Ge O O Rb Rb Ge", "tags": "000010011100010000011100110110011101101110000110110000111001101111001000221212122212212122222111211121122122221122122121122111222221111112111111111111111", "positions_angstrom": [[8.664, 9.329, 6.349], [10.185, 8.838, 6.288], [7.684, 6.596, 6.202], [7.259, 2.282, 8.628], [8.964, 8.534, 11.345], [2.057, 10.131, 6.27], [5.978, 1.662, 7.835], [2.688, 5.552, 11.376], [4.619, 7.411, 11.98], [2.837, 2.41, 9.151], [9.453, 3.037, 5.356], [3.985, 9.291, 7.746], [4.941, 5.082, 6.376], [10.142, 0.19, 9.349], [10.035, 4.465, 7.605], [1.264, 8.725, 8.334], [8.048, 9.364, 7.869], [1.68, 3.224, 8.402], [7.469, 8.053, 8.669], [3.742, 0.317, 12.15], [3.579, 7.267, 9.537], [2.343, 0.728, 11.523], [6.226, 5.941, 5.859], [8.746, 0.332, 5.739], [5.296, 4.366, 9.277], [3.979, 6.427, 10.872], [8.416, 2.32, 7.513], [9.117, 0.824, 10.439], [4.225, 3.176, 9.341], [5.539, 1.998, 6.289], [4.389, 0.881, 6.018], [0.137, 6.229, 12.128], [10.397, 8.382, 10.583], [7.724, 1.34, 9.834], [3.386, 0.126, 7.06], [2.377, 2.097, 10.66], [0.508, 4.883, 10.039], [2.026, 5.938, 6.223], [8.742, 10.167, 11.517], [4.228, 9.131, 12.025], [6.792, 3.727, 9.206], [6.88, 1.986, 5.366], [7.811, 8.13, 5.601], [4.512, 8.522, 9.047], [0.859, 4.606, 8.519], [9.774, 2.095, 11.207], [0.218, 2.356, 12.493], [1.22, 8.806, 6.713], [1.115, 5.147, 11.51], [5.135, 5.304, 10.578], [9.922, 4.499, 5.976], [8.8, 5.603, 5.58], [1.813, 5.718, 7.824], [5.887, 7.891, 8.528], [2.232, 7.924, 13.879], [0.992, 3.776, 12.421], [8.878, 7.955, 12.849], [4.932, 5.23, 7.979], [3.539, 5.602, 5.757], [1.88, 10.075, 10.494], [1.24, 1.112, 12.676], [0.9, 5.006, 5.459], [4.712, 9.379, 10.425], [0.679, 9.444, 9.653], [7.876, 8.024, 10.237], [0.827, 8.496, 14.556], [4.967, 3.49, 6.065], [1.839, 7.519, 5.97], [2.654, 8.664, 12.538], [8.409, 1.913, 5.942], [7.998, 6.759, 7.817], [3.024, 1.074, 8.303], [5.993, 4.943, 20.607], [7.104, 3.193, 20.317], [10.194, 6.81, 13.921], [9.826, 10.19, 20.119], [3.2, 1.298, 18.03], [7.435, 1.444, 22.131], [5.484, 3.65, 16.324], [4.626, 1.44, 22.083], [9.825, 3.186, 20.115], [3.328, 10.19, 21.706], [5.734, 4.952, 18.509], [1.856, 10.189, 20.314], [7.106, 10.195, 20.317], [4.274, 6.762, 18.005], [0.741, 1.44, 20.596], [0.448, 4.935, 18.469], [0.743, 8.44, 20.598], [2.184, 8.441, 22.128], [2.184, 1.443, 22.122], [8.581, 3.19, 21.704], [0.743, 4.939, 20.597], [9.447, 3.011, 18.061], [0.587, 1.699, 18.369], [1.874, 6.359, 13.971], [5.994, 8.444, 20.605], [2.804, 3.287, 16.431], [9.518, 6.607, 18.013], [9.335, 5.074, 14.309], [4.577, 10.193, 20.123], [7.068, 8.331, 16.869], [4.408, 3.176, 17.918], [8.58, 10.192, 21.706], [7.437, 4.941, 22.133], [4.579, -0.202, 18.061], [9.878, 1.441, 22.075], [4.627, 4.942, 22.081], [1.855, 6.69, 20.315], [5.99, 1.443, 20.606], [8.132, 6.663, 16.42], [5.503, 9.775, 16.186], [3.329, 6.689, 21.707], [3.326, 3.19, 21.706], [1.81, 1.481, 16.67], [9.824, 6.689, 20.115], [4.627, 8.44, 22.078], [2.779, 6.588, 16.656], [2.184, 4.94, 22.127], [0.714, 10.231, 16.646], [8.41, 4.842, 18.245], [8.583, 6.69, 21.706], [7.437, 8.446, 22.132], [3.221, 0.604, 15.388], [6.88, 4.968, 16.861], [5.652, 1.482, 18.462], [4.576, 6.691, 20.122], [9.879, 4.938, 22.072], [4.576, 3.19, 20.123], [1.856, 3.192, 20.31], [9.879, 8.436, 22.074], [3.272, 8.413, 15.066], [0.45, 8.289, 18.371], [0.29, 6.562, 16.367], [8.183, 3.343, 16.148], [1.558, 8.308, 16.648], [5.632, 6.668, 16.532], [7.105, 6.694, 20.322], [9.517, 10.114, 17.894], [1.751, 4.936, 16.975], [5.2, 9.423, 13.426], [8.396, 8.35, 18.396], [0.278, 3.263, 16.251], [3.213, 8.73, 17.836], [8.393, 9.68, 16.275], [9.747, 2.31, 13.824], [5.722, 8.484, 18.474], [9.489, 3.548, 15.029], [3.234, 4.898, 18.346], [8.534, 1.321, 18.123], [7.623, 0.394, 13.983], [4.115, 4.547, 13.888], [4.304, 9.842, 14.875]]}, "run_times": ["melt and quench of 2 cells with the learned potential PET-MAD, 64 runs (153 atoms): 1,929 to 5,661 s each on 4 vCPUs (AMD EPYC, Intel Xeon).", "r²SCAN relaxation, 128 runs (153 atoms): 96 to 841 s each on 16 vCPUs (AMD EPYC, Intel Xeon).", "HSE06 single point, 4 runs (153 atoms): 446 to 728 s each on 16 vCPUs (AMD EPYC, Intel Xeon)."]}